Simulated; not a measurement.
{"formula": "ScRu6Al5", "space_group": "Immm", "property": "relaxed structure and formation energy", "method": {"name": "r²SCAN", "program": "dft", "known_error": "On alloys and other crystals with few anions or none in our tests, it missed measured formation enthalpies by 0.05 eV per atom and volumes by 1.5% on average. Its competing phases and elements may have used any of our builds. Put on one zero, their energies agreed within 0.13 meV per atom in nine of ten, but about one magnetic run in fifty ended in another state."}, "notes": ["A learned potential took the relaxation's first steps, and DFT finished it. No distortion of lower symmetry was looked for, except any that an order of spins or orbitals brings, so the crystal may be unstable against one.", "The hull is built from a list of measured and predicted phases of these elements, in the same method. Most of those were relaxed by a learned potential and then loosely by DFT, which in a few left the potential's cell as it was.", "In our tests the cohesive energies of 22 transition metals missed by 0.4 eV per atom on average, and a compound carries its elements' errors in proportion.", "The states at the Fermi level are averaged over about 0.1 eV.", "A label such as Ru1 counts that element's sites, in the structure's order.", "The formation energy is relative to hcp Sc (ferromagnetic in r²SCAN, unlike the real metal; the moments lower that metal by about 40 meV per Sc atom), hcp Ru and fcc Al.", "Our list of phases has no other structure of this formula, so none was compared."], "structure": {"cell": {"a": 4.275, "b": 6.048, "c": 12.797}, "sites": [["Sc", "2a", 0, 0, 0], ["Ru", "4h", 0, 0.2368, 0.5], ["Ru", "8l", 0, 0.2571, 0.171], ["Al", "2d", 0.5, 0, 0.5], ["Al", "4i", 0, 0, 0.3312], ["Al", "4j", 0.5, 0, 0.1637]], "relaxed_in": "r²SCAN", "before_relaxation": {"source": "a calculated one from the Alexandria database", "space_group": "Immm", "cell": {"a": 4.306, "b": 6.086, "c": 12.905}, "sites": [["Sc", "2a", 0, 0, 0], ["Ru", "4h", 0, 0.2362, 0.5], ["Ru", "8l", 0, 0.2577, 0.1716], ["Al", "2d", 0.5, 0, 0.5], ["Al", "4i", 0, 0, 0.3317], ["Al", "4j", 0.5, 0, 0.1621]]}}, "values": {"formation_energy_eV_per_atom": -0.682, "energy_above_hull_meV_per_atom": 5, "cohesive_energy_eV_per_atom": 5.66, "band_gap_eV": 0.0, "states_at_fermi_level_per_eV_per_atom": 0.88, "unenhanced_sommerfeld_coefficient_mJ_per_K2_per_mol_of_atoms": 2.07, "density_g_per_cm3": 7.89, "volume_Å3_per_atom": 13.79, "magnetic_order": "none", "dimensions_of_bonding": 3, "is_polar": false, "nearest_neighbours_Å": {"Ru–Al": 2.57, "Sc–Ru": 2.67}, "neighbours": {"Sc": "8 Ru (4 at 2.67 and 4 at 2.68 Å) and 6 Al (4 at 2.99 and 2 at 3.02 Å)", "Ru1": "6 Al (2 at 2.57, 2 at 2.59 and 2 at 2.63 Å), 2 Sc at 2.67 Å and 6 Ru (1 at 2.86, 4 at 3.06 and 1 at 3.18 Å)", "Ru2": "7 Al at 2.57 to 2.64 Å, 1 Sc at 2.68 Å and 6 Ru (3 at 2.94, 2 at 3.06 and 1 at 3.11 Å)", "Al1": "8 Ru (4 at 2.57 and 4 at 2.64 Å), 2 Sc at 3.02 Å and 4 Al at 3.04 Å", "Al2": "8 Ru (2 at 2.57 and 6 at 2.59 Å) and 6 Al (2 at 3.02, 2 at 3.03 and 2 at 3.04 Å)", "Al3": "8 Ru (2 at 2.58, 2 at 2.63 and 4 at 2.64 Å), 2 Sc at 2.99 Å and 4 Al (2 at 3.02 and 2 at 3.03 Å)"}, "lowest_mixture_of_other_formulas": [{"formula": "RuAl", "space_group": "Pm-3m", "share_of_atoms": 0.833, "formation_energy_eV_per_atom": -0.712, "structure_is_from": "the Materials Project"}, {"formula": "ScRu", "space_group": "Pm-3m", "share_of_atoms": 0.167, "formation_energy_eV_per_atom": -0.559, "structure_is_from": "the Materials Project"}], "energy_above_that_mixture_meV_per_atom": 5}, "notes_on_the_results": {"notes": ["The relaxed crystal is itself among the listed phases, one from Alexandria.", "No lower state came from starting with parallel or opposed spins. The first, coarse run had moments, which died in the relaxation."]}, "run_times": {"relaxation_and_ground_state": ["The learned potential PET-MAD, first guess at the structure, which DFT may not use (12 atoms): 17 s on 4 vCPUs (AMD EPYC).", "r²SCAN single point, 14 runs (12 atoms): from 9 s (192 k-points, light settings) to 25 s (540 k-points) on 4 vCPUs (AMD EPYC), summing to 4.5 min.", "r²SCAN single point, 2 runs (24 atoms, 96 k-points, spin-polarised, light settings): 13 to 15 s each on 16 vCPUs (AMD EPYC).", "r²SCAN relaxation, 3 runs (12 atoms): from 10 s (540 k-points, 4 steps) to 33 s (240 k-points, spin-polarised, 5 steps) on 16 vCPUs, summing to 59 s.", "r²SCAN single point with band energies (12 atoms, 243 k-points, bands at 210 k-points): 10 s on 16 vCPUs (AMD EPYC).", "Together these used 45 vCPU-minutes."]}}